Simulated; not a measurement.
{"formula": "Rh2MnPb", "space_group": "Fm-3m", "property": "magnetic ground state among collinear orders", "method": {"name": "r²SCAN", "program": "dft", "known_error": "On metals of V to Ni other than oxides and halides in our tests, it told rightly whether a magnet has a net moment or is an antiferromagnet in 82 of 96, made strong magnets' net moments 14% too large on average, and gave moments to 13 of 22 that have no magnetic order. Its competing phases and elements may have used one too. Put on one zero, their energies agreed within 0.13 meV per atom in nine of ten, but about one magnetic run in fifty ended in another state."}, "notes": ["The moments are spins alone, and a site's is that within a sphere whose radius is about 0.4 of its atom's shortest bond.", "The values with spin–orbit coupling rest on a further run, with no atom moved and the spins started along c. All the others leave it out.", "The polarisation is averaged over about 0.1 eV.", "Moments that are too large can reverse the polarisation's sign, as they do in iron.", "In our tests r²SCAN made most magnetic metals' net moments too large, a few by over half. A weak moment can be several times too large, and even a large one may not be real."], "caution": "Some of these results are doubtful; see the notes after them.", "values": {"magnetic_order": "ferromagnetic", "kind_of_order_is_decided_in_this_method": true, "net_moment_μB_per_formula_unit": 5.04, "magnetisation_T": 0.91, "site_moments_μB": {"Rh": 0.49, "Mn": 4.08}, "spin_polarisation_at_fermi_level_percent": 58, "with_spin_orbit": {"sizes_of_spin_moments_μB": {"Rh": 0.47, "Mn": 4.08}, "net_spin_moment_μB_per_formula_unit": 5.02}, "without_it_on_the_same_k_points": {"sizes_of_spin_moments_μB": {"Rh": 0.49, "Mn": 4.08}, "net_spin_moment_μB_per_formula_unit": 5.05}, "list_of_orders": [{"order": "parallel spins", "energy_meV_per_magnetic_atom": 0}, {"order": "spins opposed in 1/4 of the Mn–Mn pairs at 4.50 Å and half at 6.36 Å", "energy_meV_per_magnetic_atom": 78}, {"order": "spins opposed in 2/3 of the Mn–Mn pairs at 4.50 Å and 1/3 at 6.36 Å", "energy_meV_per_magnetic_atom": 110}, {"order": "spins opposed in 2/3 of the Mn–Mn pairs at 4.50 Å and none at 6.36 Å", "energy_meV_per_magnetic_atom": 113}]}, "measured": ["The measured net moment is 4.12 μB per formula unit (quoted by Kurtulus et al., arXiv:cond-mat/0406588, 2004).", "A measured moment includes the orbital part, which a calculation without spin–orbit coupling leaves out.", "Measured: net moment 1.03 μB/atom.", "Measured: saturation moment per atom 1.03 μB (L2_1)."], "structure": {"cell": {"a": 6.357}, "sites": [["Rh", "8c", 0.25, 0.25, 0.25], ["Mn", "4a", 0, 0, 0], ["Pb", "4b", 0.5, 0.5, 0.5]], "relaxed_in": "r²SCAN", "starting_structure": "a measured one from the Crystallography Open Database"}, "ground_state": {"method": "r²SCAN", "program": "dft", "energy_above_hull_meV_per_atom": 4}, "notes_on_the_results": {"notes": ["By their coarse meshes of k-points, the list's energies can be several meV off.", "This is the lowest state found from six collinear starts. The list's distances and energies, per Mn, are from rougher runs with fewer k-points, on the structure relaxed from parallel spins. One opposed order ends in a cell of another shape, which differs from this one by a strain of up to 9%, and lies 15.0 meV per Mn above this state. That isn't a coupling of the spins. An order that turns over less often, as with two layers up and two down, lies closer to parallel spins, at +78 meV per Mn in the rougher runs, but isn't counted as the best other state. The list leaves out further states, from +115 up."]}}